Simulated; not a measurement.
{"formula": "Ba6Pt2AsI3", "space_group": "C2/m", "property": "orbital make-up of the electronic states", "method": {"name": "r²SCAN+rVV10, with Löwdin's projections of the states", "program": "our DFT code", "known_error": "In our tests on 61 crystals, our DFT code and VASP agreed within 0.05 eV on a centre and 1 point on a share nine times in ten, but another choice of orbitals often changes a share by 10 to 60% of itself, and typically moves a centre by 0.1 eV, or by 0.3 for an early metal's d and 0.7 for a metal's p."}, "notes": ["Our DFT code projects the states on free atoms' orbitals, made orthogonal by Löwdin's method, and our own script averages over energy, so counts and shares are approximate.", "A shell's centre is the mean energy of the middle 80% of its filled states, over all its element's atoms, and its marks are the means around their 10% and 90% points. Its count includes its share of the bonds, so a formally empty shell has one too.", "Energies are from the Fermi level, and states are counted down to −12 eV, or −17 for Ba 5p, As 4s, As 4p and I 5p. A shell may have gaps between its marks, so its centre is a mean and needn't be a level. Weight in a distant band can pull a mark far out, and the centre too.", "Densities of states are of both spins, and are converged to about 5%, except beside narrow peaks and in dips. Those at the Fermi level are averaged over about 0.1 eV, so beside a steep edge they take in its tail.", "The rest of the states lies in shells that aren't named, such as most elements' outer s, or in no orbital, as between the atoms. Most metals' empty p shells aren't projected on, so their neighbours' counts and shares take in part of that weight.", "The empty d shell of Ba is projected on for the shares, and not for the counts.", "The d shell of Ba is wide enough to take in part of the neighbours' states, so its weight at the Fermi level can be too high.", "These states are calculated without spin–orbit coupling, which would split Ba 5p, I 5p and Pt 5d."], "caution": "The crystal's structure or ground state is in some doubt; see the notes after the results.", "values": {"filled_shells": {"Ba 5p": {"electrons_per_atom": 6.0, "centre_eV": -14.44, "lower_mark_eV": -14.8, "upper_mark_eV": -14.2}, "Pt 5d": {"electrons_per_atom": 9.5, "centre_eV": -3.17, "lower_mark_eV": -3.4, "upper_mark_eV": -3.0}, "As 4s": {"electrons_per_atom": 1.8, "centre_eV": -9.93, "lower_mark_eV": -11.3, "upper_mark_eV": -9.9}, "As 4p": {"electrons_per_atom": 5.0, "centre_eV": -1.99, "lower_mark_eV": -2.7, "upper_mark_eV": -1.9}, "I 5p": {"electrons_per_atom": 5.7, "centre_eV": -4.98, "lower_mark_eV": -5.4, "upper_mark_eV": -4.4}}, "states_at_the_fermi_level_per_eV_per_atom": 0.67, "mean_states_per_eV_per_atom_in_ranges_from_the_fermi_level": {"−1.5 to 0 eV": 0.11, "−0.3 to 0 eV": 0.47, "0 to 0.3 eV": 0.89, "0 to 1.5 eV": 0.73}, "shares_at_the_fermi_level_percent": {"Ba 5d": 67, "As 4p": 4, "I 5p": 2, "Pt 5d": 1, "the rest": 26}, "states_at_the_fermi_level_per_eV_per_atom_of_its_element": {"Ba 5d": 0.9, "Pt 5d": 0.031, "As 4s": 0.017, "As 4p": 0.32, "I 5p": 0.056}}, "structure": {"cell": {"a": 8.036, "b": 13.928, "c": 8.818, "beta": 107.86}, "sites": [["Ba", "4i", 0.2732, 0, 0.7977], ["Ba", "8j", 0.2376, 0.1703, 0.2038], ["Pt", "4g", 0, 0.3329, 0], ["As", "2a", 0, 0, 0], ["I", "2d", 0, 0.5, 0.5], ["I", "4h", 0, 0.1631, 0.5]], "relaxed_in": "r²SCAN+rVV10", "starting_structure": "a calculated one from the Alexandria database"}, "ground_state": {"method": "r²SCAN+rVV10", "program": "our DFT code", "energy_above_hull_meV_per_atom": 36, "magnetic_order": "ferromagnetic", "kind_of_order_is_decided_in_this_method": false}, "notes_on_the_results": {"notes": ["Within 1.5 eV of the Fermi level the density of states, per eV and atom and averaged over about 0.1 eV, is highest (1.04) at +0.70 eV. Unaveraged, it is under 0.002, as in a gap or a very light band, from about −1.88 to −0.53 eV.", "The remaining notes are on the crystal's structure and ground state.", "DFT often gives a metal weak moments that the real one lacks, so this one's may not be real."]}, "run_times": {"this_property": ["Our DFT code, r²SCAN+rVV10 single point with density of states, 2 runs (12 atoms, 180 k-points, 800-point k-mesh for the density of states, spin-polarised): 5.5 to 7.7 min each on 16 vCPUs (Intel Xeon).", "Of these, the runs added for the analysis of the shells (methods run: r²SCAN+rVV10) used 2.1 vCPU-hours.", "Of these, the runs added for the analysis of the Fermi level (methods run: r²SCAN+rVV10) used 88 vCPU-minutes.", "A calculation may also rest on runs that weren't added for it."]}}